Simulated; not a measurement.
{"formula": "CaAg6O8", "space_group": "Fm-3m", "property": "optical response and colour of a metal", "method": {"name": "r²SCAN", "program": "dft", "known_error": "In our tests on 21 metals, its reflectance near 633 nm missed the measured one by 4 percentage points in the median, but by 19 to 28 in copper, TiN and AuAl₂, and in an earlier test by 38 in VN."}, "notes": ["The spectrum is that of independent particles, without local fields or spin–orbit coupling. The free electrons' damping isn't calculated, but taken as 0.1 eV. The transitions between bands are smeared by 0.1 eV, and their lifetimes, which would smooth peaks and dips, are left out.", "A reflectance is a flat surface's at normal incidence, and the colour is that of its mirror reflection in daylight. They and ε are means over polarisations. The film is free-standing and has that mean ε, and the sunlight is AM1.5G. The sphere is far smaller than the wavelength, and a value for a range is a mean over photon energy. The dip is the lowest clear local minimum from 390 to 750 nm, and its place is only rough.", "r²SCAN puts the filled d bands of Ag too high, so any transitions from them begin too low, in a true metal by some tenths of an eV.", "The lowest plasmon is taken as the first energy at which ε₁ rises through zero with an ε₂ under 2, or under 5 if that zero is sharp. The strongest peak of energy loss can lie far higher."], "caution": "The crystal's structure or ground state is in some doubt; see the notes after the results.", "structure": {"cell": {"a": 9.912}, "sites": [["Ag", "24d", 0, 0.25, 0.25], ["Ca", "4a", 0, 0, 0], ["O", "32f", 0.1419, 0.1419, 0.1419]], "relaxed_in": "r²SCAN", "starting_structure": "a calculated one, made by putting other elements into a structure from the Materials Project or the Crystallography Open Database and relaxing it with the learned potential PET-OMat"}, "values": {"unscreened_plasma_energy_of_free_electrons_eV": 2.41, "lowest_plasmon_eV": 1.26, "interband_onset_eV": null, "width_of_clear_window_above_plasmon_eV": 0.0, "reflectance_percent": {"450 nm": 31, "550 nm": 20, "633 nm": 20, "650 nm": 19}, "permittivity_at_633_nm": {"ε1": 4.3, "ε2": 3.8}, "dip_in_reflectance": {"wavelength_nm": 540, "reflectance_percent": 19}, "interband_ε2": {"0.5 eV": 17, "0.75 eV": 5.2, "1 eV": 4.0, "1.25 eV": 2.0, "1.5 eV": 2.9, "2 eV": 4.1, "3 eV": 9.6, "5 eV": 1.1}, "colour_CIELAB": {"L*": 54, "a*": 7, "b*": -14, "C*": 16}, "sunlight_absorbed_by_an_opaque_piece_percent": 67, "daylight_through_a_10_nm_film_percent": 63, "absorption_of_a_small_sphere_in_water_um2_per_um3": {"400 to 700 nm": 16, "700 to 1350 nm": 16}, "mean_interband_ε2_from_800_to_2500_nm": 4.6}, "ground_state": {"method": "r²SCAN", "program": "dft", "energy_above_hull_meV_per_atom": 32, "magnetic_order": "none"}, "notes_on_the_results": {"notes": ["With the transitions between bands, the lowest plasmon lies at 1.26 eV, where the mean ε₁ rises through zero and ε₂, with the free electrons' part, is 2.3. With such a loss a zero counts only if its width is under a fifth of its energy, and this one's width is 0.25 eV, which depends on the assumed damping.", "Up to 8 eV, the mean ε₂ of the transitions between bands has local peaks of 10 at 2.9 eV, 3.2 at 6.2 eV and 2.1 at 7.3 eV. It is already over 1 at 0.3 eV, the lowest energy that is looked at, so no onset is given. It is over 1 at the plasmon, so no clear window, in which it would stay under 1, opens there.", "Between 0.5 and 5 eV, a small sphere of it in water absorbs with its most prominent peak at 4.36 eV, where its cross-section for each volume is 74 μm² per μm³ and ε is −0.36 + 3.1i. The sphere's plasmon needs ε₁ near −3.5 and a small ε₂.", "The remaining notes are on the crystal's structure and ground state.", "By the formula's charges, there are holes on its Ag or its anions, which r²SCAN may spread too far. So the real crystal may have moments or a gap, as most other salts with such holes do in our calculations."]}, "run_times": {"this_property": ["r²SCAN single point with independent-particle optics (15 atoms, 6×6×6 k-mesh, 165 bands, k·p interpolation between the k-points): 52 s on 4 vCPUs (AMD EPYC)."]}}